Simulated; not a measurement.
{"formula": "MgSnF4", "space_group": "C2/c", "property": "infrared spectrum", "method": {"name": "r²SCAN, from the harmonic vibrations at Γ and the Born charges", "program": "dft", "known_error": "In our tests of r²SCAN on 200 measured infrared and Raman lines of 41 crystals, half of the frequencies were within 1.6% and nine in ten within 7%, soft ones worst, but no intensity was compared with a measurement."}, "notes": ["By symmetry, the optical modes are 7Ag + 8Bg, seen in Raman spectra alone; and 9Au + 9Bu, seen in infrared spectra alone.", "Only a few kinds of bond are examined in naming a mode's motion, so it may also stretch others.", "The lines are at their harmonic, transverse frequencies, and a negative one is imaginary. Stability away from Γ wasn't calculated. Intensities are areas, averaged over directions and for a mole of the formula as it's written. A relative one has the largest as 100, and is null where symmetry forbids the line. Brackets give the direction of the field that is absorbed. Only the main shares of the kinetic energy are given.", "The values leave out spin–orbit coupling.", "The remaining notes are on the crystal's structure and ground state.", "The gap of a halide in r²SCAN is typically 25 to 35% too narrow, by our tests."], "caution": "Some of these results are doubtful; see the notes after them.", "values": {"infrared_active_lines": 18, "strongest_line_cm-1": null, "as_calculated_for_the_unstable_structure": {"strongest_line_cm-1": 431, "its_intensity_km_per_mol": 385, "total_intensity_km_per_mol": 2211, "highest_polar_longitudinal_frequency_cm-1": 558, "lines": [{"frequency_cm-1": -113, "symmetry": "Au (∥ b)", "relative_intensity": 37, "raman_active": false, "kinetic_energy": "Sn 57%, F 38%"}, {"frequency_cm-1": -52, "symmetry": "Bu (⊥ b)", "relative_intensity": 76, "raman_active": false, "kinetic_energy": "Sn 48%, F 46%"}, {"frequency_cm-1": 52, "symmetry": "Au (∥ b)", "relative_intensity": 38, "raman_active": false, "kinetic_energy": "Sn 65%, F 32%"}, {"frequency_cm-1": 75, "symmetry": "Bu (⊥ b)", "relative_intensity": 12, "raman_active": false, "kinetic_energy": "F 91%"}, {"frequency_cm-1": 102, "symmetry": "Ag", "relative_intensity": null, "raman_active": true, "kinetic_energy": "F 98%"}, {"frequency_cm-1": 104, "symmetry": "Bu (⊥ b)", "relative_intensity": 7, "raman_active": false, "kinetic_energy": "F 90%"}, {"frequency_cm-1": 104, "symmetry": "Bg", "relative_intensity": null, "raman_active": true, "kinetic_energy": "F 99%"}, {"frequency_cm-1": 121, "symmetry": "Au (∥ b)", "relative_intensity": 0, "raman_active": false, "kinetic_energy": "Sn 61%, F 39%"}, {"frequency_cm-1": 130, "symmetry": "Bu (⊥ b)", "relative_intensity": 21, "raman_active": false, "kinetic_energy": "Sn 83%, F 15%"}, {"frequency_cm-1": 136, "symmetry": "Au (∥ b)", "relative_intensity": 1, "raman_active": false, "kinetic_energy": "F 75%, Sn 25%"}, {"frequency_cm-1": 142, "symmetry": "Ag", "relative_intensity": null, "raman_active": true, "kinetic_energy": "F 100%"}, {"frequency_cm-1": 155, "symmetry": "Au (∥ b)", "relative_intensity": 3, "raman_active": false, "kinetic_energy": "F 78%, Sn 20%"}, {"frequency_cm-1": 156, "symmetry": "Bg", "relative_intensity": null, "raman_active": true, "kinetic_energy": "F 89%"}, {"frequency_cm-1": 162, "symmetry": "Bu (⊥ b)", "relative_intensity": 74, "raman_active": false, "kinetic_energy": "F 73%, Sn 26%"}, {"frequency_cm-1": 175, "symmetry": "Au (∥ b)", "relative_intensity": 0, "raman_active": false, "kinetic_energy": "F 85%"}, {"frequency_cm-1": 206, "symmetry": "Ag", "relative_intensity": null, "raman_active": true, "kinetic_energy": "F 88%"}, {"frequency_cm-1": 230, "symmetry": "Bu (⊥ b)", "relative_intensity": 42, "raman_active": false, "kinetic_energy": "F 69%, Mg 27%"}, {"frequency_cm-1": 235, "symmetry": "Au (∥ b)", "relative_intensity": 17, "raman_active": false, "kinetic_energy": "F 78%, Mg 17%"}, {"frequency_cm-1": 236, "symmetry": "Bg", "relative_intensity": null, "raman_active": true, "kinetic_energy": "F 69%, Mg 31%"}, {"frequency_cm-1": 253, "symmetry": "Bu (⊥ b)", "relative_intensity": 7, "raman_active": false, "kinetic_energy": "F 76%"}, {"frequency_cm-1": 267, "symmetry": "Ag", "relative_intensity": null, "raman_active": true, "kinetic_energy": "F 81%, Mg 19%", "motion": "stretches Mg–F"}, {"frequency_cm-1": 280, "symmetry": "Bg", "relative_intensity": null, "raman_active": true, "kinetic_energy": "F 84%, Mg 16%"}, {"frequency_cm-1": 305, "symmetry": "Ag", "relative_intensity": null, "raman_active": true, "kinetic_energy": "F 83%, Mg 17%"}, {"frequency_cm-1": 306, "symmetry": "Bg", "relative_intensity": null, "raman_active": true, "kinetic_energy": "F 87%"}, {"frequency_cm-1": 322, "symmetry": "Bu (⊥ b)", "relative_intensity": 62, "raman_active": false, "kinetic_energy": "Mg 51%, F 48%", "motion": "stretches Mg–F"}, {"frequency_cm-1": 339, "symmetry": "Bg", "relative_intensity": null, "raman_active": true, "kinetic_energy": "Mg 72%, F 28%", "motion": "stretches Mg–F"}, {"frequency_cm-1": 377, "symmetry": "Au (∥ b)", "relative_intensity": 40, "raman_active": false, "kinetic_energy": "F 57%, Mg 42%", "motion": "stretches Mg–F"}, {"frequency_cm-1": 397, "symmetry": "Au (∥ b)", "relative_intensity": 36, "raman_active": false, "kinetic_energy": "F 82%, Mg 18%", "motion": "stretches Mg–F"}, {"frequency_cm-1": 414, "symmetry": "Ag", "relative_intensity": null, "raman_active": true, "kinetic_energy": "F 63%, Mg 37%", "motion": "stretches Mg–F"}, {"frequency_cm-1": 431, "symmetry": "Bu (⊥ b)", "relative_intensity": 100, "raman_active": false, "kinetic_energy": "Mg 74%, F 23%", "motion": "stretches Mg–F"}, {"frequency_cm-1": 433, "symmetry": "Bg", "relative_intensity": null, "raman_active": true, "kinetic_energy": "F 93%", "motion": "stretches Mg–F"}, {"frequency_cm-1": 440, "symmetry": "Bg", "relative_intensity": null, "raman_active": true, "kinetic_energy": "F 50%, Mg 50%", "motion": "stretches Mg–F"}, {"frequency_cm-1": 456, "symmetry": "Ag", "relative_intensity": null, "raman_active": true, "kinetic_energy": "F 88%"}]}}, "structure": {"cell": {"a": 11.641, "b": 5.588, "c": 5.428, "beta": 109.65}, "sites": [["Mg", "4e", 0, 0.1736, 0.25], ["Sn", "4c", 0.25, 0.25, 0], ["F", "8f", 0.1007, 0.0724, 0.6237], ["F", "8f", 0.1268, 0.399, 0.2451]], "relaxed_in": "r²SCAN", "starting_structure": "a calculated one from the Alexandria database"}, "ground_state": {"method": "r²SCAN", "program": "dft", "energy_above_hull_meV_per_atom": 133, "magnetic_order": "none"}, "notes_on_the_results": {"notes": ["No line or strength counts as a value, since the structure is unstable.", "The Born charges, as means over directions and each element's atoms, are 2.24 for Mg, 3.26 for Sn and −1.37 for F. A line's dipole needn't follow from the mean Born charges, since their principal values run from −2.00 to −0.62 for F.", "An imaginary frequency means that in r²SCAN the crystal would distort along that vibration. Moving the atoms along the vibration at 113i cm⁻¹ would lower the space group to C2.", "The remaining notes are on the crystal's structure and ground state.", "Another structure of this formula, one from Alexandria in space group P-1, lies 105 meV per atom below the crystal."]}, "run_times": {"this_property": ["r²SCAN DFPT Γ-point phonons, permittivity and Born charges with their ground state (12 atoms, 60 k-points, further k-points of its own for the field's response): 26 s on 16 vCPUs (Intel Xeon)."]}}